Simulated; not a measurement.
{"material": "amorphous Dy₁O₁.₀₉N₀.₂₇ on GaN", "family": "amorphous insulators on GaN and silicon carbide", "design": {"channel": "GaN", "host": "Dy", "guest": null, "share": 0.2, "nitrogen": 0.2}, "what": "one periodic stack of amorphous Dy₁O₁.₀₉N₀.₂₇ and GaN(0001), with two interfaces", "formula": "Dy44Ga120H18N134O54", "method": "Quenched from the melt with the learned potential PET-MAD, and partly relaxed in r²SCAN (our DFT code) with the channel's inner planes held. The barriers use this stack's line-up, HSE06 edges for the channel, and dielectric-dependent PBE0 edges for the vibrating glass. The channel is two mirrored halves, whose backs are capped with hydrogen and face each other across a gap.", "check_against_measurements": {"summary": "Barriers for holes were compared with 18 photoemission values from three groups, mostly of simple oxides on GaN. A change of insulator within one group's values was 0.63 eV off, against 1.03 eV for predicting no change, but among the metal oxides alone it was hardly better than predicting no change. Barriers for electrons failed the same check (1.6 eV off, no better than no change), and oxynitrides, the interface's own dipole and the other properties are unchecked.", "properties": {"barrier for holes": {"bar": "missed, with an error in a change of 0.63 eV, where 0.5 was allowed and predicting no change gives 1.03", "least_change_taken_as_resolved": "0.65 eV"}}, "failed": {"barrier for electrons": "an error in a change of 1.63 eV, against a bar of 0.50 and 1.60 for predicting no change"}}, "known_limit": "Against 12 measured cases on GaN and SiC, ten of this method's conduction edges were within about 0.8 eV, as often high as low. MgO's was about 3 eV too low, and that of an oxide of Al and Ti 1.5 eV too high. So a change in the barrier for electrons between insulators was no better than predicting none. Where our DFT code holds a lanthanide's 4f shell in the core, it uses pslibrary's PAW files with an added f projector. That projector was set by agreement with VASP, so a repeat in VASP isn't wholly independent.", "caveats": ["The learned potential treated Dy as Y. DFT has Dy with its 4f shell in the core, so the edges leave out any 4f levels.", "By our own rule, a cell is partly crystallised if its cations' strongest Bragg peak is over half a perfect crystal's. Glassy ones have 0.15 to 0.4 of it, and some lie between.", "The hybrid's gaps of these glasses can miss those of real films by about 2 eV either way. Silica's is 9.9 eV against a measured 8.9 (Afanas'ev and Stesmans, 2000), and MgO's barriers on GaN are 2.3 eV for holes and 0.1 for electrons, against a measured 1.2 and 2.8 (Supardan and colleagues, 2019)."], "quench_ps": 13.8, "partly_crystallised": false, "strongest_bragg_peak_of_the_cations": 0.329, "barriers_ev": {"electrons": 1.286, "holes": -0.714}, "r2scan_gap_at_one_k_point_ev": 0.83, "largest_force_left_ev_angstrom": 0.258, "structure_from_learned_potential": {"lattice_angstrom": [[9.567, 5.524, 0.0], [-9.567, 5.524, 0.0], [0.0, 0.0, 48.105]], "sites_fractional": [["Ga", 0.0021, 0.5035, 0.5828], ["Ga", 0.1497, 0.8203, 0.5872], ["Ga", 0.9979, 0.9965, 0.5819], ["Ga", 0.1716, 0.3332, 0.5734], ["Ga", 0.3356, 0.6604, 0.5837], ["Ga", 0.3344, 0.1692, 0.5847], ["Ga", 0.5259, 0.5137, 0.5845], ["Ga", 0.67, 0.8489, 0.583], ["Ga", 0.4831, 0.99, 0.5826], ["Ga", 0.6707, 0.3349, 0.5872], ["Ga", 0.8113, 0.6642, 0.5833], ["Ga", 0.8452, 0.171, 0.5821], ["N", 0.1709, 0.6665, 0.5704], ["N", 0.3196, 0.9959, 0.5708], ["N", 0.1676, 0.1642, 0.5691], ["N", 0.3444, 0.4981, 0.5703], ["N", 0.4952, 0.831, 0.5697], ["N", 0.5044, 0.335, 0.5714], ["N", 0.6642, 0.6825, 0.5669], ["N", 0.8385, 0.0056, 0.5683], ["N", 0.6657, 0.1624, 0.5724], ["N", 0.832, 0.5023, 0.5711], ["N", 0.9891, 0.8249, 0.5702], ["N", 0.0059, 0.3394, 0.5683], ["Ga", 0.1678, 0.6679, 0.5298], ["Ga", 0.3305, 0.9987, 0.5301], ["Ga", 0.167, 0.1635, 0.528], ["Ga", 0.3382, 0.5033, 0.5285], ["Ga", 0.5001, 0.8333, 0.5293], ["Ga", 0.5008, 0.3333, 0.5303], ["Ga", 0.6671, 0.6689, 0.5279], ["Ga", 0.8334, 0.9998, 0.5285], ["Ga", 0.6658, 0.1664, 0.5305], ["Ga", 0.8323, 0.5003, 0.53], ["Ga", 0.9987, 0.8311, 0.5298], ["Ga", 0.9984, 0.3342, 0.5276], ["N", 0.0, 0.5, 0.516], ["N", 0.1667, 0.8333, 0.516], ["N", 0.0, 0.0, 0.516], ["N", 0.1667, 0.3333, 0.516], ["N", 0.3333, 0.6667, 0.516], ["N", 0.3333, 0.1667, 0.516], ["N", 0.5, 0.5, 0.516], ["N", 0.6667, 0.8333, 0.516], ["N", 0.5, 0.0, 0.516], ["N", 0.6667, 0.3333, 0.516], ["N", 0.8333, 0.6667, 0.516], ["N", 0.8333, 0.1667, 0.516], ["Ga", 0.0, 0.5, 0.4753], ["Ga", 0.1667, 0.8333, 0.4753], ["Ga", 0.0, 0.0, 0.4753], ["Ga", 0.1667, 0.3333, 0.4753], ["Ga", 0.3333, 0.6667, 0.4753], ["Ga", 0.3333, 0.1667, 0.4753], ["Ga", 0.5, 0.5, 0.4753], ["Ga", 0.6667, 0.8333, 0.4753], ["Ga", 0.5, 0.0, 0.4753], ["Ga", 0.6667, 0.3333, 0.4753], ["Ga", 0.8333, 0.6667, 0.4753], ["Ga", 0.8333, 0.1667, 0.4753], ["N", 0.1667, 0.6667, 0.462], ["N", 0.3333, 1.0, 0.462], ["N", 0.1667, 0.1667, 0.462], ["N", 0.3333, 0.5, 0.462], ["N", 0.5, 0.8333, 0.462], ["N", 0.5, 0.3333, 0.462], ["N", 0.6667, 0.6667, 0.462], ["N", 0.8333, 1.0, 0.462], ["N", 0.6667, 0.1667, 0.462], ["N", 0.8333, 0.5, 0.462], ["N", 0.0, 0.8333, 0.462], ["N", 1.0, 0.3333, 0.462], ["Ga", 0.1667, 0.6667, 0.4213], ["Ga", 0.3333, 1.0, 0.4213], ["Ga", 0.1667, 0.1667, 0.4213], ["Ga", 0.3333, 0.5, 0.4213], ["Ga", 0.5, 0.8333, 0.4213], ["Ga", 0.5, 0.3333, 0.4213], ["Ga", 0.6667, 0.6667, 0.4213], ["Ga", 0.8333, 1.0, 0.4213], ["Ga", 0.6667, 0.1667, 0.4213], ["Ga", 0.8333, 0.5, 0.4213], ["Ga", 0.0, 0.8333, 0.4213], ["Ga", 1.0, 0.3333, 0.4213], ["N", 0.0, 0.5, 0.408], ["N", 0.1667, 0.8333, 0.408], ["N", 0.0, 0.0, 0.408], ["N", 0.1667, 0.3333, 0.408], ["N", 0.3333, 0.6667, 0.408], ["N", 0.3333, 0.1667, 0.408], ["N", 0.5, 0.5, 0.408], ["N", 0.6667, 0.8333, 0.408], ["N", 0.5, 0.0, 0.408], ["N", 0.6667, 0.3333, 0.408], ["N", 0.8333, 0.6667, 0.408], ["N", 0.8333, 0.1667, 0.408], ["Ga", 0.0, 0.5, 0.3673], ["Ga", 0.1667, 0.8333, 0.3673], ["Ga", 0.0, 0.0, 0.3673], ["Ga", 0.1667, 0.3333, 0.3673], ["Ga", 0.3333, 0.6667, 0.3673], ["Ga", 0.3333, 0.1667, 0.3673], ["Ga", 0.5, 0.5, 0.3673], ["Ga", 0.6667, 0.8333, 0.3673], ["Ga", 0.5, 0.0, 0.3673], ["Ga", 0.6667, 0.3333, 0.3673], ["Ga", 0.8333, 0.6667, 0.3673], ["Ga", 0.8333, 0.1667, 0.3673], ["N", 0.1667, 0.6667, 0.354], ["N", 0.3333, 1.0, 0.354], ["N", 0.1667, 0.1667, 0.354], ["N", 0.3333, 0.5, 0.354], ["N", 0.5, 0.8333, 0.354], ["N", 0.5, 0.3333, 0.354], ["N", 0.6667, 0.6667, 0.354], ["N", 0.8333, 1.0, 0.354], ["N", 0.6667, 0.1667, 0.354], ["N", 0.8333, 0.5, 0.354], ["N", 0.0, 0.8333, 0.354], ["N", 1.0, 0.3333, 0.354], ["H", 0.3333, 1.0, 0.3328], ["H", 0.1667, 0.1667, 0.3328], ["H", 0.3333, 0.5, 0.3328], ["H", 0.5, 0.8333, 0.3328], ["H", 0.6667, 0.6667, 0.3328], ["H", 0.6667, 0.1667, 0.3328], ["H", 0.8333, 0.5, 0.3328], ["H", 0.0, 0.8333, 0.3328], ["H", 1.0, 0.3333, 0.3328], ["Ga", 0.0017, 0.5016, 0.0064], ["Ga", 0.1709, 0.844, 0.9937], ["Ga", 0.9979, 0.9986, 0.9984], ["Ga", 0.1725, 0.3344, 0.9993], ["Ga", 0.3317, 0.6632, 0.999], ["Ga", 0.332, 0.1658, 0.0095], ["Ga", 0.5024, 0.5027, 0.9997], ["Ga", 0.668, 0.8345, 0.0068], ["Ga", 0.5076, 0.9998, 0.9961], ["Ga", 0.66, 0.3243, 0.9983], ["Ga", 0.84, 0.6687, 0.9997], ["Ga", 0.8363, 0.1735, 0.9981], ["N", 0.1678, 0.6737, 0.0117], ["N", 0.339, 0.0002, 0.0129], ["N", 0.1625, 0.1639, 0.014], ["N", 0.3358, 0.5006, 0.0136], ["N", 0.4982, 0.8311, 0.013], ["N", 0.5011, 0.3358, 0.014], ["N", 0.6715, 0.668, 0.0135], ["N", 0.8345, 0.0049, 0.0129], ["N", 0.6686, 0.1656, 0.013], ["N", 0.829, 0.4943, 0.0127], ["N", 0.0048, 0.8366, 0.0125], ["N", 0.006, 0.3356, 0.0134], ["Ga", 0.1685, 0.67, 0.0536], ["Ga", 0.3339, 0.9967, 0.054], ["Ga", 0.1638, 0.1662, 0.055], ["Ga", 0.3337, 0.5003, 0.0538], ["Ga", 0.4982, 0.8335, 0.0542], ["Ga", 0.5026, 0.3358, 0.055], ["Ga", 0.6675, 0.6658, 0.0547], ["Ga", 0.8352, 0.0024, 0.0543], ["Ga", 0.6665, 0.1662, 0.0532], ["Ga", 0.8312, 0.4989, 0.0543], ["Ga", 0.0019, 0.8341, 0.053], ["Ga", 0.0005, 0.3321, 0.0544], ["N", 0.0, 0.5, 0.0673], ["N", 0.1667, 0.8333, 0.0673], ["N", 0.0, 0.0, 0.0673], ["N", 0.1667, 0.3333, 0.0673], ["N", 0.3333, 0.6667, 0.0673], ["N", 0.3333, 0.1667, 0.0673], ["N", 0.5, 0.5, 0.0673], ["N", 0.6667, 0.8333, 0.0673], ["N", 0.5, 0.0, 0.0673], ["N", 0.6667, 0.3333, 0.0673], ["N", 0.8333, 0.6667, 0.0673], ["N", 0.8333, 0.1667, 0.0673], ["Ga", 0.0, 0.5, 0.108], ["Ga", 0.1667, 0.8333, 0.108], ["Ga", 0.0, 0.0, 0.108], ["Ga", 0.1667, 0.3333, 0.108], ["Ga", 0.3333, 0.6667, 0.108], ["Ga", 0.3333, 0.1667, 0.108], ["Ga", 0.5, 0.5, 0.108], ["Ga", 0.6667, 0.8333, 0.108], ["Ga", 0.5, 0.0, 0.108], ["Ga", 0.6667, 0.3333, 0.108], ["Ga", 0.8333, 0.6667, 0.108], ["Ga", 0.8333, 0.1667, 0.108], ["N", 0.1667, 0.6667, 0.1213], ["N", 0.3333, 1.0, 0.1213], ["N", 0.1667, 0.1667, 0.1213], ["N", 0.3333, 0.5, 0.1213], ["N", 0.5, 0.8333, 0.1213], ["N", 0.5, 0.3333, 0.1213], ["N", 0.6667, 0.6667, 0.1213], ["N", 0.8333, 1.0, 0.1213], ["N", 0.6667, 0.1667, 0.1213], ["N", 0.8333, 0.5, 0.1213], ["N", 0.0, 0.8333, 0.1213], ["N", 1.0, 0.3333, 0.1213], ["Ga", 0.1667, 0.6667, 0.162], ["Ga", 0.3333, 1.0, 0.162], ["Ga", 0.1667, 0.1667, 0.162], ["Ga", 0.3333, 0.5, 0.162], ["Ga", 0.5, 0.8333, 0.162], ["Ga", 0.5, 0.3333, 0.162], ["Ga", 0.6667, 0.6667, 0.162], ["Ga", 0.8333, 1.0, 0.162], ["Ga", 0.6667, 0.1667, 0.162], ["Ga", 0.8333, 0.5, 0.162], ["Ga", 0.0, 0.8333, 0.162], ["Ga", 1.0, 0.3333, 0.162], ["N", 0.0, 0.5, 0.1753], ["N", 0.1667, 0.8333, 0.1753], ["N", 0.0, 0.0, 0.1753], ["N", 0.1667, 0.3333, 0.1753], ["N", 0.3333, 0.6667, 0.1753], ["N", 0.3333, 0.1667, 0.1753], ["N", 0.5, 0.5, 0.1753], ["N", 0.6667, 0.8333, 0.1753], ["N", 0.5, 0.0, 0.1753], ["N", 0.6667, 0.3333, 0.1753], ["N", 0.8333, 0.6667, 0.1753], ["N", 0.8333, 0.1667, 0.1753], ["Ga", 0.0, 0.5, 0.216], ["Ga", 0.1667, 0.8333, 0.216], ["Ga", 0.0, 0.0, 0.216], ["Ga", 0.1667, 0.3333, 0.216], ["Ga", 0.3333, 0.6667, 0.216], ["Ga", 0.3333, 0.1667, 0.216], ["Ga", 0.5, 0.5, 0.216], ["Ga", 0.6667, 0.8333, 0.216], ["Ga", 0.5, 0.0, 0.216], ["Ga", 0.6667, 0.3333, 0.216], ["Ga", 0.8333, 0.6667, 0.216], ["Ga", 0.8333, 0.1667, 0.216], ["N", 0.1667, 0.6667, 0.2293], ["N", 0.3333, 1.0, 0.2293], ["N", 0.1667, 0.1667, 0.2293], ["N", 0.3333, 0.5, 0.2293], ["N", 0.5, 0.8333, 0.2293], ["N", 0.5, 0.3333, 0.2293], ["N", 0.6667, 0.6667, 0.2293], ["N", 0.8333, 1.0, 0.2293], ["N", 0.6667, 0.1667, 0.2293], ["N", 0.8333, 0.5, 0.2293], ["N", 0.0, 0.8333, 0.2293], ["N", 1.0, 0.3333, 0.2293], ["H", 0.3333, 1.0, 0.2505], ["H", 0.1667, 0.1667, 0.2505], ["H", 0.3333, 0.5, 0.2505], ["H", 0.5, 0.8333, 0.2505], ["H", 0.6667, 0.6667, 0.2505], ["H", 0.6667, 0.1667, 0.2505], ["H", 0.8333, 0.5, 0.2505], ["H", 0.0, 0.8333, 0.2505], ["H", 1.0, 0.3333, 0.2505], ["Dy", 0.3847, 0.1038, 0.9458], ["Dy", 0.1052, 0.6695, 0.8202], ["O", 0.4565, 0.9711, 0.621], ["O", 0.4692, 0.7848, 0.6759], ["Dy", 0.9833, 0.8431, 0.9341], ["O", 0.4692, 0.7359, 0.7961], ["O", 0.6206, 0.2998, 0.9607], ["O", 0.6974, 0.5218, 0.855], ["Dy", 0.0119, 0.1806, 0.9334], ["Dy", 0.1654, 0.987, 0.6451], ["Dy", 0.8794, 0.8019, 0.7038], ["O", 0.2622, 0.1731, 0.7182], ["Dy", 0.058, 0.1526, 0.7084], ["Dy", 0.5326, 0.2716, 0.8786], ["Dy", 0.6265, 0.7456, 0.7627], ["N", 0.4138, 0.3172, 0.7932], ["N", 0.2138, 0.8568, 0.7881], ["O", 0.731, 0.0845, 0.8487], ["Dy", 0.3081, 0.7841, 0.6457], ["O", 0.0233, 0.494, 0.8544], ["O", 0.5283, 0.2619, 0.6843], ["O", 0.1714, 0.3736, 0.9037], ["O", 0.5621, 0.0724, 0.7238], ["O", 0.6258, 0.6179, 0.7988], ["Dy", 0.6662, 0.1289, 0.6338], ["O", 0.853, 0.6622, 0.9623], ["O", 0.8174, 0.0976, 0.9081], ["O", 0.1904, 0.5417, 0.795], ["Dy", 0.5922, 0.6209, 0.88], ["N", 0.5096, 0.9997, 0.9575], ["Dy", 0.8182, 0.7198, 0.8256], ["O", 0.0676, 0.8259, 0.7238], ["Dy", 0.8833, 0.0303, 0.6491], ["O", 0.737, 0.8333, 0.676], ["O", 0.0598, 0.0529, 0.9009], ["O", 0.4844, 0.5095, 0.6737], ["O", 0.9984, 0.4848, 0.6209], ["N", 0.4367, 0.0665, 0.9047], ["O", 0.1698, 0.7218, 0.9002], ["Dy", 0.3576, 0.6044, 0.7071], ["O", 0.8536, 0.2701, 0.7347], ["Dy", 0.0854, 0.6671, 0.7006], ["Dy", 0.9077, 0.2785, 0.8358], ["Dy", 0.2105, 0.2438, 0.8718], ["N", 0.8452, 0.5543, 0.6859], ["N", 0.3292, 0.1371, 0.8536], ["O", 0.6335, 0.3429, 0.7406], ["Dy", 0.6693, 0.1527, 0.7652], ["O", 0.3549, 0.4873, 0.8537], ["O", 0.1883, 0.3187, 0.9621], ["Dy", 0.5104, 0.3556, 0.6449], ["Dy", 0.3475, 0.097, 0.8086], ["O", 0.4886, 0.7857, 0.7343], ["N", 0.6833, 0.3327, 0.6268], ["Dy", 0.5532, 0.9171, 0.8258], ["O", 0.8814, 0.1895, 0.6199], ["O", 0.7582, 0.6646, 0.7406], ["O", 0.8823, 0.2472, 0.7916], ["Dy", 0.2378, 0.5827, 0.8769], ["Dy", 0.8897, 0.5768, 0.88], ["Dy", 0.347, 0.4868, 0.9353], ["Dy", 0.6645, 0.4675, 0.7788], ["O", 0.5382, 0.09, 0.8033], ["O", 0.0165, 0.7631, 0.8505], ["O", 0.3284, 0.1872, 0.6234], ["O", 0.331, 0.8019, 0.8479], ["N", 0.6624, 0.581, 0.6179], ["Dy", 0.253, 0.9195, 0.8735], ["Dy", 0.8508, 0.0017, 0.8731], ["O", 0.3194, 0.6429, 0.9614], ["N", 0.7963, 0.6854, 0.9055], ["O", 0.0219, 0.1773, 0.8478], ["O", 0.0484, 0.2478, 0.6706], ["O", 0.4782, 0.4048, 0.9048], ["Dy", 0.6923, 0.1682, 0.9305], ["Dy", 0.6019, 0.4857, 0.7111], ["O", 0.6892, 0.9717, 0.7755], ["N", 0.4596, 0.52, 0.7385], ["O", 0.7336, 0.118, 0.6749], ["Dy", 0.7401, 0.2943, 0.7015], ["N", 0.1097, 0.7841, 0.6257], ["Dy", 0.3948, 0.5156, 0.8099], ["O", 0.4214, 0.6693, 0.9054], ["Dy", 0.3179, 0.3118, 0.7534], ["O", 0.6941, 0.8039, 0.8509], ["N", 0.1948, 0.8871, 0.9555], ["O", 0.0968, 0.254, 0.7528], ["Dy", 0.0345, 0.4167, 0.7613], ["O", 0.1842, 0.5809, 0.6719], ["Dy", 0.3462, 0.8069, 0.9328], ["Dy", 0.9105, 0.0682, 0.7737], ["O", 0.0096, 0.0022, 0.6195], ["O", 0.0259, 0.9867, 0.6778], ["Dy", 0.8647, 0.5604, 0.6385], ["O", 0.518, 0.5078, 0.9622], ["N", 0.8948, 0.5921, 0.7946], ["O", 0.9762, 0.9993, 0.9608], ["O", 0.9091, 0.8879, 0.7912], ["Dy", 0.0043, 0.7858, 0.7673], ["Dy", 0.3182, 0.7456, 0.767], ["Dy", 0.3764, 0.0705, 0.7073], ["O", 0.8593, 0.2114, 0.9611], ["Dy", 0.1217, 0.4182, 0.6424], ["O", 0.2647, 0.9043, 0.6778], ["Dy", 0.6818, 0.5003, 0.9365], ["Dy", 0.572, 0.7001, 0.6463], ["N", 0.1767, 0.5971, 0.7332], ["Dy", 0.6385, 0.9363, 0.7038], ["O", 0.8615, 0.9749, 0.7286], ["O", 0.6845, 0.8946, 0.6206], ["O", 0.341, 0.6223, 0.6218], ["O", 0.7375, 0.3697, 0.9046]]}, "structure_after_r2scan": {"lattice_angstrom": [[9.567, 5.524, 0.0], [-9.567, 5.524, 0.0], [0.0, 0.0, 48.105]], "sites_fractional": [["Ga", 0.0019, 0.5035, 0.5835], ["Ga", 0.152, 0.8231, 0.5871], ["Ga", 0.9981, 0.9987, 0.5821], ["Ga", 0.1697, 0.332, 0.5744], ["Ga", 0.3374, 0.6635, 0.5842], ["Ga", 0.3359, 0.1707, 0.5838], ["Ga", 0.5253, 0.5132, 0.5852], ["Ga", 0.6716, 0.8464, 0.5842], ["Ga", 0.4889, 0.9949, 0.5835], ["Ga", 0.6707, 0.3339, 0.5869], ["Ga", 0.8116, 0.6639, 0.5837], ["Ga", 0.8345, 0.1683, 0.5838], ["N", 0.1712, 0.6662, 0.5706], ["N", 0.323, 0.9971, 0.5709], ["N", 0.1683, 0.1649, 0.5687], ["N", 0.3427, 0.4986, 0.571], ["N", 0.4982, 0.8331, 0.5705], ["N", 0.5052, 0.3367, 0.571], ["N", 0.6641, 0.681, 0.5672], ["N", 0.8368, 0.0067, 0.569], ["N", 0.6633, 0.164, 0.5711], ["N", 0.8334, 0.5035, 0.571], ["N", 0.9893, 0.8267, 0.5704], ["N", 0.0024, 0.3362, 0.5696], ["Ga", 0.1677, 0.6677, 0.5301], ["Ga", 0.3313, 0.9989, 0.5303], ["Ga", 0.167, 0.1638, 0.5282], ["Ga", 0.3381, 0.5031, 0.5291], ["Ga", 0.5007, 0.8337, 0.5299], ["Ga", 0.5013, 0.334, 0.5303], ["Ga", 0.6671, 0.669, 0.5282], ["Ga", 0.8331, 0.0001, 0.5292], ["Ga", 0.6654, 0.1665, 0.5303], ["Ga", 0.8326, 0.5006, 0.5302], ["Ga", 0.9984, 0.8313, 0.53], ["Ga", 0.9976, 0.3335, 0.5285], ["N", 0.0, 0.5, 0.516], ["N", 0.1667, 0.8333, 0.516], ["N", 0.0, 0.0, 0.516], ["N", 0.1667, 0.3333, 0.516], ["N", 0.3333, 0.6667, 0.516], ["N", 0.3333, 0.1667, 0.516], ["N", 0.5, 0.5, 0.516], ["N", 0.6667, 0.8333, 0.516], ["N", 0.5, 0.0, 0.516], ["N", 0.6667, 0.3333, 0.516], ["N", 0.8333, 0.6667, 0.516], ["N", 0.8333, 0.1667, 0.516], ["Ga", 0.0, 0.5, 0.4753], ["Ga", 0.1667, 0.8333, 0.4753], ["Ga", 0.0, 0.0, 0.4753], ["Ga", 0.1667, 0.3333, 0.4753], ["Ga", 0.3333, 0.6667, 0.4753], ["Ga", 0.3333, 0.1667, 0.4753], ["Ga", 0.5, 0.5, 0.4753], ["Ga", 0.6667, 0.8333, 0.4753], ["Ga", 0.5, 0.0, 0.4753], ["Ga", 0.6667, 0.3333, 0.4753], ["Ga", 0.8333, 0.6667, 0.4753], ["Ga", 0.8333, 0.1667, 0.4753], ["N", 0.1667, 0.6667, 0.462], ["N", 0.3333, 1.0, 0.462], ["N", 0.1667, 0.1667, 0.462], ["N", 0.3333, 0.5, 0.462], ["N", 0.5, 0.8333, 0.462], ["N", 0.5, 0.3333, 0.462], ["N", 0.6667, 0.6667, 0.462], ["N", 0.8333, 1.0, 0.462], ["N", 0.6667, 0.1667, 0.462], ["N", 0.8333, 0.5, 0.462], ["N", 0.0, 0.8333, 0.462], ["N", 1.0, 0.3333, 0.462], ["Ga", 0.1667, 0.6667, 0.4213], ["Ga", 0.3333, 1.0, 0.4213], ["Ga", 0.1667, 0.1667, 0.4213], ["Ga", 0.3333, 0.5, 0.4213], ["Ga", 0.5, 0.8333, 0.4213], ["Ga", 0.5, 0.3333, 0.4213], ["Ga", 0.6667, 0.6667, 0.4213], ["Ga", 0.8333, 1.0, 0.4213], ["Ga", 0.6667, 0.1667, 0.4213], ["Ga", 0.8333, 0.5, 0.4213], ["Ga", 0.0, 0.8333, 0.4213], ["Ga", 1.0, 0.3333, 0.4213], ["N", 0.0, 0.5, 0.408], ["N", 0.1667, 0.8333, 0.408], ["N", 0.0, 0.0, 0.408], ["N", 0.1667, 0.3333, 0.408], ["N", 0.3333, 0.6667, 0.408], ["N", 0.3333, 0.1667, 0.408], ["N", 0.5, 0.5, 0.408], ["N", 0.6667, 0.8333, 0.408], ["N", 0.5, 0.0, 0.408], ["N", 0.6667, 0.3333, 0.408], ["N", 0.8333, 0.6667, 0.408], ["N", 0.8333, 0.1667, 0.408], ["Ga", 0.0, 0.5, 0.3673], ["Ga", 0.1667, 0.8333, 0.3673], ["Ga", 0.0, 0.0, 0.3673], ["Ga", 0.1667, 0.3333, 0.3673], ["Ga", 0.3333, 0.6667, 0.3673], ["Ga", 0.3333, 0.1667, 0.3673], ["Ga", 0.5, 0.5, 0.3673], ["Ga", 0.6667, 0.8333, 0.3673], ["Ga", 0.5, 0.0, 0.3673], ["Ga", 0.6667, 0.3333, 0.3673], ["Ga", 0.8333, 0.6667, 0.3673], ["Ga", 0.8333, 0.1667, 0.3673], ["N", 0.1667, 0.6667, 0.354], ["N", 0.3333, 1.0, 0.354], ["N", 0.1667, 0.1667, 0.354], ["N", 0.3333, 0.5, 0.354], ["N", 0.5, 0.8333, 0.354], ["N", 0.5, 0.3333, 0.354], ["N", 0.6667, 0.6667, 0.354], ["N", 0.8333, 1.0, 0.354], ["N", 0.6667, 0.1667, 0.354], ["N", 0.8333, 0.5, 0.354], ["N", 0.0, 0.8333, 0.354], ["N", 1.0, 0.3333, 0.354], ["H", 0.3333, 1.0, 0.3328], ["H", 0.1667, 0.1667, 0.3328], ["H", 0.3333, 0.5, 0.3328], ["H", 0.5, 0.8333, 0.3328], ["H", 0.6667, 0.6667, 0.3328], ["H", 0.6667, 0.1667, 0.3328], ["H", 0.8333, 0.5, 0.3328], ["H", 0.0, 0.8333, 0.3328], ["H", 1.0, 0.3333, 0.3328], ["Ga", 0.0009, 0.5003, 0.0057], ["Ga", 0.1703, 0.8425, 0.9939], ["Ga", 0.997, 0.9962, 0.9983], ["Ga", 0.1718, 0.3323, 0.9992], ["Ga", 0.33, 0.6609, 0.9987], ["Ga", 0.3319, 0.165, 0.0079], ["Ga", 0.502, 0.5017, 0.9995], ["Ga", 0.6676, 0.8336, 0.006], ["Ga", 0.5067, 0.9975, 0.996], ["Ga", 0.659, 0.3222, 0.9984], ["Ga", 0.8398, 0.667, 0.9994], ["Ga", 0.8358, 0.1724, 0.998], ["N", 0.1669, 0.6715, 0.012], ["N", 0.3389, 0.9997, 0.0131], ["N", 0.1621, 0.1619, 0.014], ["N", 0.3353, 0.499, 0.0136], ["N", 0.4974, 0.8283, 0.013], ["N", 0.5005, 0.3349, 0.0141], ["N", 0.6716, 0.6676, 0.0133], ["N", 0.8339, 0.0037, 0.0129], ["N", 0.6683, 0.1641, 0.0131], ["N", 0.8285, 0.4926, 0.0128], ["N", 0.0035, 0.8347, 0.0127], ["N", 0.0058, 0.3349, 0.0133], ["Ga", 0.1682, 0.6697, 0.0534], ["Ga", 0.334, 0.9972, 0.0537], ["Ga", 0.1642, 0.1659, 0.0546], ["Ga", 0.3335, 0.5001, 0.0536], ["Ga", 0.4982, 0.8332, 0.0539], ["Ga", 0.5018, 0.3351, 0.0546], ["Ga", 0.6675, 0.6658, 0.0543], ["Ga", 0.835, 0.0022, 0.0539], ["Ga", 0.6664, 0.1658, 0.0531], ["Ga", 0.8312, 0.4987, 0.054], ["Ga", 0.0018, 0.8341, 0.0529], ["Ga", 0.0006, 0.3322, 0.0541], ["N", 0.0, 0.5, 0.0673], ["N", 0.1667, 0.8333, 0.0673], ["N", 0.0, 0.0, 0.0673], ["N", 0.1667, 0.3333, 0.0673], ["N", 0.3333, 0.6667, 0.0673], ["N", 0.3333, 0.1667, 0.0673], ["N", 0.5, 0.5, 0.0673], ["N", 0.6667, 0.8333, 0.0673], ["N", 0.5, 0.0, 0.0673], ["N", 0.6667, 0.3333, 0.0673], ["N", 0.8333, 0.6667, 0.0673], ["N", 0.8333, 0.1667, 0.0673], ["Ga", 0.0, 0.5, 0.108], ["Ga", 0.1667, 0.8333, 0.108], ["Ga", 0.0, 0.0, 0.108], ["Ga", 0.1667, 0.3333, 0.108], ["Ga", 0.3333, 0.6667, 0.108], ["Ga", 0.3333, 0.1667, 0.108], ["Ga", 0.5, 0.5, 0.108], ["Ga", 0.6667, 0.8333, 0.108], ["Ga", 0.5, 0.0, 0.108], ["Ga", 0.6667, 0.3333, 0.108], ["Ga", 0.8333, 0.6667, 0.108], ["Ga", 0.8333, 0.1667, 0.108], ["N", 0.1667, 0.6667, 0.1213], ["N", 0.3333, 1.0, 0.1213], ["N", 0.1667, 0.1667, 0.1213], ["N", 0.3333, 0.5, 0.1213], ["N", 0.5, 0.8333, 0.1213], ["N", 0.5, 0.3333, 0.1213], ["N", 0.6667, 0.6667, 0.1213], ["N", 0.8333, 1.0, 0.1213], ["N", 0.6667, 0.1667, 0.1213], ["N", 0.8333, 0.5, 0.1213], ["N", 0.0, 0.8333, 0.1213], ["N", 1.0, 0.3333, 0.1213], ["Ga", 0.1667, 0.6667, 0.162], ["Ga", 0.3333, 1.0, 0.162], ["Ga", 0.1667, 0.1667, 0.162], ["Ga", 0.3333, 0.5, 0.162], ["Ga", 0.5, 0.8333, 0.162], ["Ga", 0.5, 0.3333, 0.162], ["Ga", 0.6667, 0.6667, 0.162], ["Ga", 0.8333, 1.0, 0.162], ["Ga", 0.6667, 0.1667, 0.162], ["Ga", 0.8333, 0.5, 0.162], ["Ga", 0.0, 0.8333, 0.162], ["Ga", 1.0, 0.3333, 0.162], ["N", 0.0, 0.5, 0.1753], ["N", 0.1667, 0.8333, 0.1753], ["N", 0.0, 0.0, 0.1753], ["N", 0.1667, 0.3333, 0.1753], ["N", 0.3333, 0.6667, 0.1753], ["N", 0.3333, 0.1667, 0.1753], ["N", 0.5, 0.5, 0.1753], ["N", 0.6667, 0.8333, 0.1753], ["N", 0.5, 0.0, 0.1753], ["N", 0.6667, 0.3333, 0.1753], ["N", 0.8333, 0.6667, 0.1753], ["N", 0.8333, 0.1667, 0.1753], ["Ga", 0.0, 0.5, 0.216], ["Ga", 0.1667, 0.8333, 0.216], ["Ga", 0.0, 0.0, 0.216], ["Ga", 0.1667, 0.3333, 0.216], ["Ga", 0.3333, 0.6667, 0.216], ["Ga", 0.3333, 0.1667, 0.216], ["Ga", 0.5, 0.5, 0.216], ["Ga", 0.6667, 0.8333, 0.216], ["Ga", 0.5, 0.0, 0.216], ["Ga", 0.6667, 0.3333, 0.216], ["Ga", 0.8333, 0.6667, 0.216], ["Ga", 0.8333, 0.1667, 0.216], ["N", 0.1667, 0.6667, 0.2293], ["N", 0.3333, 1.0, 0.2293], ["N", 0.1667, 0.1667, 0.2293], ["N", 0.3333, 0.5, 0.2293], ["N", 0.5, 0.8333, 0.2293], ["N", 0.5, 0.3333, 0.2293], ["N", 0.6667, 0.6667, 0.2293], ["N", 0.8333, 1.0, 0.2293], ["N", 0.6667, 0.1667, 0.2293], ["N", 0.8333, 0.5, 0.2293], ["N", 0.0, 0.8333, 0.2293], ["N", 1.0, 0.3333, 0.2293], ["H", 0.3333, 1.0, 0.2505], ["H", 0.1667, 0.1667, 0.2505], ["H", 0.3333, 0.5, 0.2505], ["H", 0.5, 0.8333, 0.2505], ["H", 0.6667, 0.6667, 0.2505], ["H", 0.6667, 0.1667, 0.2505], ["H", 0.8333, 0.5, 0.2505], ["H", 0.0, 0.8333, 0.2505], ["H", 1.0, 0.3333, 0.2505], ["Dy", 0.3849, 0.0991, 0.9464], ["Dy", 0.0927, 0.661, 0.8215], ["O", 0.4645, 0.9756, 0.6217], ["O", 0.477, 0.809, 0.6782], ["Dy", 0.9828, 0.8377, 0.9337], ["O", 0.4791, 0.7439, 0.799], ["O", 0.6149, 0.293, 0.9613], ["O", 0.6891, 0.5136, 0.8567], ["Dy", 0.0111, 0.1742, 0.9334], ["Dy", 0.1688, 0.9959, 0.6444], ["Dy", 0.9028, 0.8301, 0.7055], ["O", 0.2786, 0.1781, 0.7126], ["Dy", 0.0871, 0.176, 0.7045], ["Dy", 0.5283, 0.2671, 0.8794], ["Dy", 0.6216, 0.7473, 0.7647], ["N", 0.4229, 0.3123, 0.7904], ["N", 0.2088, 0.8568, 0.792], ["O", 0.7295, 0.0775, 0.8517], ["Dy", 0.3115, 0.7944, 0.647], ["O", 0.012, 0.4818, 0.8553], ["O", 0.5265, 0.2052, 0.6753], ["O", 0.1667, 0.3646, 0.9046], ["O", 0.5721, 0.0919, 0.7273], ["O", 0.6226, 0.6076, 0.7986], ["Dy", 0.6479, 0.1398, 0.6426], ["O", 0.8537, 0.6548, 0.9624], ["O", 0.8144, 0.0863, 0.9095], ["O", 0.1931, 0.545, 0.7969], ["Dy", 0.5884, 0.6143, 0.8809], ["N", 0.5074, 0.9921, 0.9576], ["Dy", 0.8096, 0.7104, 0.826], ["O", 0.0787, 0.8319, 0.7263], ["Dy", 0.8814, 0.0405, 0.6487], ["O", 0.7202, 0.8075, 0.6826], ["O", 0.058, 0.0428, 0.9019], ["O", 0.4753, 0.5018, 0.6729], ["O", 0.0001, 0.4886, 0.6217], ["N", 0.4272, 0.0582, 0.9057], ["O", 0.151, 0.7126, 0.9014], ["Dy", 0.3574, 0.6278, 0.7101], ["O", 0.8331, 0.3271, 0.7441], ["Dy", 0.0795, 0.6672, 0.7019], ["Dy", 0.9044, 0.2647, 0.8366], ["Dy", 0.211, 0.2406, 0.8721], ["N", 0.8375, 0.5487, 0.6863], ["N", 0.3286, 0.132, 0.8539], ["O", 0.5863, 0.3626, 0.7319], ["Dy", 0.6765, 0.1427, 0.7692], ["O", 0.3437, 0.4763, 0.8532], ["O", 0.1882, 0.3116, 0.9625], ["Dy", 0.5079, 0.3523, 0.6453], ["Dy", 0.3556, 0.0946, 0.8089], ["O", 0.4776, 0.8019, 0.7376], ["N", 0.6848, 0.3386, 0.6259], ["Dy", 0.5383, 0.897, 0.8335], ["O", 0.8452, 0.1776, 0.6215], ["O", 0.7696, 0.6811, 0.7429], ["O", 0.8924, 0.2255, 0.7923], ["Dy", 0.2271, 0.5729, 0.877], ["Dy", 0.8851, 0.5705, 0.881], ["Dy", 0.3432, 0.4819, 0.9352], ["Dy", 0.675, 0.4778, 0.774], ["O", 0.5355, 0.0619, 0.8056], ["O", 0.0064, 0.7549, 0.8518], ["O", 0.3315, 0.1922, 0.6222], ["O", 0.3194, 0.7892, 0.8518], ["N", 0.6569, 0.5791, 0.6186], ["Dy", 0.2378, 0.9126, 0.8738], ["Dy", 0.8493, 0.9915, 0.8745], ["O", 0.3108, 0.6361, 0.9614], ["N", 0.7892, 0.6805, 0.9061], ["O", 0.0184, 0.1683, 0.8502], ["O", 0.0657, 0.2563, 0.6656], ["O", 0.4717, 0.3979, 0.9055], ["Dy", 0.6908, 0.1618, 0.9305], ["Dy", 0.6218, 0.5432, 0.7086], ["O", 0.7188, 0.9821, 0.7605], ["N", 0.467, 0.5463, 0.7394], ["O", 0.7559, 0.13, 0.6809], ["Dy", 0.7257, 0.3051, 0.7057], ["N", 0.1167, 0.7942, 0.6253], ["Dy", 0.3948, 0.5065, 0.8093], ["O", 0.4094, 0.6612, 0.9056], ["Dy", 0.3537, 0.3228, 0.7482], ["O", 0.682, 0.797, 0.8522], ["N", 0.1935, 0.8835, 0.956], ["O", 0.1195, 0.2708, 0.7494], ["Dy", 0.0448, 0.4194, 0.7625], ["O", 0.191, 0.5931, 0.6738], ["Dy", 0.3356, 0.7997, 0.9325], ["Dy", 0.937, 0.0729, 0.7707], ["O", 0.0151, 0.0181, 0.6195], ["O", 0.0256, 0.9929, 0.676], ["Dy", 0.8581, 0.5572, 0.639], ["O", 0.518, 0.5095, 0.9622], ["N", 0.8913, 0.5932, 0.7958], ["O", 0.971, 0.9908, 0.9609], ["O", 0.8999, 0.8837, 0.7918], ["Dy", 0.0058, 0.7875, 0.7692], ["Dy", 0.3157, 0.7496, 0.7709], ["Dy", 0.3794, 0.0601, 0.7064], ["O", 0.8599, 0.2103, 0.9611], ["Dy", 0.14, 0.4424, 0.6427], ["O", 0.2469, 0.8933, 0.6787], ["Dy", 0.6784, 0.4951, 0.9367], ["Dy", 0.5675, 0.7021, 0.6486], ["N", 0.174, 0.6054, 0.7357], ["Dy", 0.6537, 0.9502, 0.7095], ["O", 0.907, 0.0062, 0.726], ["O", 0.6933, 0.8808, 0.6221], ["O", 0.3446, 0.6309, 0.6228], ["O", 0.731, 0.3621, 0.9058]]}, "definitions": "The barrier for holes is the channel's valence edge less the insulator's, and that for electrons is the insulator's conduction edge less the channel's. By our own rule, the glass's valence edge passes over one filled level for every 20 anions, which in oxides usually puts it 0.2 to 0.7 eV under the highest, and with nitrogen can put it further. Its conduction edge passes over up to as many empty levels that are spread over fewer than ten atoms.", "run_times": ["r²SCAN and HSE06 on the channel's crystal in our DFT code (4 atoms): 11 s on 16 vCPUs (Intel Xeon).", "melt, quench and vibrations of the glass with PET-MAD, 6 runs (97 atoms): 1,680 to 1,815 s each on 4 vCPUs (AMD EPYC).", "r²SCAN relaxation of the glass in our DFT code, 6 runs (97 atoms): 115 to 648 s each on 16 vCPUs (AMD EPYC, Intel Xeon).", "levels of the glass in our DFT code, once with HSE06 and twice with dielectric-dependent PBE0, 6 runs (97 atoms): 254 to 353 s each on 16 vCPUs (AMD EPYC).", "melt and quench of the insulator on the channel with PET-MAD, 10 runs (280 atoms): 1,324 to 10,022 s each on 16 vCPUs (AMD EPYC, Intel Xeon).", "r²SCAN relaxation of the stack in our DFT code, 10 runs (370 atoms): 465 to 1,111 s each on 16 vCPUs (AMD EPYC, Intel Xeon)."]}